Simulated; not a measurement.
{"formula": "La5Co2Zn", "space_group": "I4/mcm", "property": "Bader charges", "method": {"name": "r²SCAN, with Bader's analysis of the density", "program": "our DFT code", "known_error": "In our tests on over 100 crystals, our DFT code's and VASP's mean charges of an element differed by 0.01 e in the median, and by about 0.3 e at most, in perchlorates, where our DFT code's match a calculation with all the electrons."}, "notes": ["A Bader charge is not an oxidation state: in a salt it's usually smaller, and in an alloy it also counts how the atoms share the space.", "Our own script averages the atoms' charges, and gives any maximum of the density on a bond between two like atoms of a non-metal or metalloid to those atoms.", "Electrons between the atoms, as in an electride, count as an atom's unless the density has a maximum there.", "The remaining notes are on the crystal's structure and ground state.", "r²SCAN puts the magnetic metals Cr, Fe and Co too low in energy beside many of their compounds, so one that has been made can seem unstable, most of all where that element is among its competing phases.", "r²SCAN can give a metal moments that are too large, or that the real one lacks, and can choose the wrong order."], "caution": "The crystal's structure or ground state is in some doubt; see the notes after the results.", "values": {"mean_charges_e": {"La": 0.87, "Co": -1.46, "Zn": -1.42}, "mean_basin_volumes_Å3": {"La": 27.1, "Co": 24.5, "Zn": 31.6}}, "structure": {"cell": {"a": 8.104, "c": 13.156}, "sites": [["La", "4c", 0, 0, 0], ["La", "16l", 0.1577, 0.6577, 0.1369], ["Co", "8h", 0.3675, 0.8675, 0], ["Zn", "4a", 0, 0, 0.25]], "relaxed_in": "r²SCAN", "starting_structure": "a calculated one from the Alexandria database"}, "ground_state": {"method": "r²SCAN", "program": "our DFT code", "energy_above_hull_meV_per_atom": 77, "magnetic_order": "antiferromagnetic"}, "notes_on_the_results": {"notes": ["The remaining notes are on the crystal's structure and ground state.", "In its magnetic order, a distortion strains the crystal by up to 0.4% and shifts atoms by up to 0.02 Å, which is averaged out in the structure that is given."]}, "run_times": {"this_property": ["Our DFT code, r²SCAN single point with Bader charges (32 atoms, 108 k-points, spin-polarised): 3.0 min on 16 vCPUs (AMD EPYC)."]}}